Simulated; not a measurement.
{"formula": "BiSn5Se6", "space_group": "C2/m", "property": "Bader charges", "method": {"name": "r²SCAN+rVV10, with Bader's analysis of the density", "program": "our DFT code", "known_error": "In our tests on over 100 crystals, our DFT code's and VASP's mean charges of an element differed by 0.01 e in the median, and by about 0.3 e at most, in perchlorates, where our DFT code's match a calculation with all the electrons."}, "notes": ["A Bader charge is not an oxidation state: in a salt it's usually smaller, and in an alloy it also counts how the atoms share the space.", "Our own script averages the atoms' charges, and gives any maximum of the density on a bond between two like atoms of a non-metal or metalloid to those atoms.", "Electrons between the atoms, as in an electride, count as an atom's unless the density has a maximum there.", "The values leave out spin–orbit coupling."], "values": {"mean_charges_e": {"Bi": 0.93, "Sn": 0.88, "Se": -0.88}, "mean_basin_volumes_Å3": {"Bi": 25.7, "Sn": 24.0, "Se": 29.7}}, "structure": {"cell": {"a": 7.133, "b": 12.565, "c": 7.647, "beta": 109.08}, "sites": [["Bi", "2a", 0, 0, 0], ["Sn", "2d", 0, 0.5, 0.5], ["Sn", "4g", 0, 0.333, 0], ["Sn", "4h", 0, 0.1651, 0.5], ["Se", "4i", 0.2464, 0, 0.7453], ["Se", "8j", 0.2477, 0.1659, 0.2487]], "relaxed_in": "r²SCAN+rVV10", "starting_structure": "a calculated one from the Alexandria database"}, "ground_state": {"method": "r²SCAN+rVV10", "program": "our DFT code", "energy_above_hull_meV_per_atom": 83, "magnetic_order": "none"}, "run_times": {"this_property": ["Our DFT code, r²SCAN+rVV10 single point with Bader charges (12 atoms, 294 k-points): 28 s on 16 vCPUs (Intel Xeon)."]}}